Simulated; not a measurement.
{"formula": "Ba3(PO4)2", "space_group": "R-3m", "property": "point defect", "of": {"defect": "K on Ba's site", "site": ["Ba", "6c", 0, 0, 0.2088]}, "method": {"name": "HSE06 supercell at one k-point, with the atoms held where r²SCAN left them after a search in PBEsol, and corrected for its size", "program": "VASP 6.6.1, with our DFT code for the band gap and the permittivities, and pydefect 0.10.1 for the correction", "known_error": "Only two deep acceptors' levels were checked, which were 0.06 and 0.13 eV deeper than measured; it binds localised holes less deeply than our study in r²SCAN, by up to 2 eV in the widest gaps."}, "notes": ["Charges from +1 to −1 were calculated, in a supercell of 52 atoms whose images lie 9.6 Å apart. There, at one mean-value k-point, away from Γ, VASP relaxed nine defect structures with PBEsol, and then, with r²SCAN, the best at each charge that the defect held. A relaxation stops, often at its first step in the second functional, once it is predicted to gain under 4 meV more in the first or 8 meV in the second, and that gain is counted. One that runs out of steps may have up to 50 meV left. The size correction (after Kumagai and Oba) uses a static permittivity of 9.8 to 15.7 by axis. Of two sites it is on the one that is lowest at a charge of −1, by 0.56 eV in PBEsol. Its other charges were started only there, and on another site its levels may differ.", "Only the nearest neighbours are listed, so longer bonds may be left out.", "The remaining notes are on the crystal's structure and ground state.", "The gap in r²SCAN is typically 20 to 30% too narrow, by our tests."], "caution": "Some of these results are doubtful; see the notes after them.", "structure": {"cell": {"a": 5.613, "c": 21.063}, "sites": [["Ba", "3a", 0, 0, 0], ["Ba", "6c", 0, 0, 0.2088], ["P", "6c", 0, 0, 0.4075], ["O", "6c", 0, 0, 0.3345], ["O", "18h", 0.1501, 0.8499, 0.5674]], "relaxed_in": "r²SCAN", "starting_structure": "a measured one from the Crystallography Open Database"}, "values": {"host_band_gap_eV": 7.0, "stable_charges": [0, -1], "further_charges_may_be_stable": true, "transition_levels": [{"charges": "0/-1", "above_valence_band_eV": null, "below_conduction_band_eV": null}]}, "ground_state": {"method": "r²SCAN", "program": "our DFT code", "energy_above_hull_meV_per_atom": 0, "magnetic_order": "none"}, "notes_on_the_results": {"notes": ["VASP then ran HSE06 on two of the defect's structures and on the perfect cell, with the atoms held. Those are the states that were stable in r²SCAN or might become so, and the hybrid hasn't tested any other charge. The valence-band top is the perfect cell's highest level, moved by r²SCAN's step from its k-point to the true top, and the gap of 7.0 eV is HSE06's by our DFT code.", "As the Fermi level rises through the gap, the defect's charge goes from 0 to −1. (0/−1) isn't settled: at a charge of 0, the study in r²SCAN, with self-interaction taken out, traps its hole, and the hybrid binds it less than that study does, and by under 0.6 eV if at all, on a structure from that study. It isn't known whether the defect can turn positive.", "Counting from the valence-band top, the study from r²SCAN's energies, in the same gap, has (0/−1) at 1.30 eV. That study's energy at a charge of 0 isn't plain r²SCAN's, whose self-interaction tends to spread a carrier. The trapped hole's energy is taken from its orbital, as calculated in the same structure without that carrier.", "At a charge of −1, it has 10 O at 2.69 to 3.00 Å, where Ba had 10 O at 2.65 to 2.92 Å.", "With self-interaction taken out, the study in r²SCAN traps a hole 1.30 eV from the valence-band top, at a charge of 0. Methods can differ by half an eV or more on such a carrier, even on one structure.", "These further numbers aren't settled. A state at a charge of 0 isn't counted, since a carrier is bound less than in r²SCAN with its self-interaction taken out. If it is counted, then by HSE06's own states, at 0 and −1, (0/−1) lies 0.55 eV above the valence-band top.", "No starting structure put a second hole into the first one's distortion, so a state with two may lie lower than any here, which would deepen its level or add one.", "HSE06 often makes so wide a gap too narrow, by a few tenths of an eV or, in the widest, by over 2 eV, so levels may lie further from one edge or both than is given, and one just inside the true gap may be missed."]}, "run_times": {"this_property": ["Our DFT code, r²SCAN single point (13 atoms, 4×4×4 k-mesh): 9 s on 4 vCPUs (AMD EPYC).", "Our DFT code, HSE06 single point with band energies (13 atoms, 36 k-points, bands at 4 k-points): 43 s on 16 vCPUs (AMD EPYC).", "Our DFT code, r²SCAN single point with band energies (13 atoms, 108 k-points, bands at 4 k-points): 7 s on 4 vCPUs (AMD EPYC).", "Our DFT code, r²SCAN DFPT Γ-point phonons, permittivity and Born charges with their ground state (13 atoms, 4×4×4 k-mesh, further k-points of its own for the field's response): 19 s on 16 vCPUs (AMD EPYC).", "pydefect, finite-size charge corrections, 17 runs: 2 to 4 s each on 4 vCPUs (AMD EPYC), summing to 44 s.", "Its runs, timed or not, include those on the perfect crystal, and the semilocal search for the defect's structures."]}}